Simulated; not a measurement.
{"formula": "Cu2MnSnSe4", "space_group": "I-42m", "property": "phonon spectrum", "method": {"name": "harmonic phonons by finite displacements in r²SCAN", "program": "The DFT code for the forces and phonopy 4.13 for the interpolation, with our own scripts for the force constants and sums", "known_error": "In our tests of r²SCAN on magnetic insulators, mostly with a U, the highest optical frequency at Γ, without any longitudinal shift, was typically 1% from the measured one and at worst 35% (17 crystals), and the entropy, which lacks the spins' part, up to 22% too low (4)."}, "notes": ["The force constants are from frozen waves at 6 distinct wavevectors, on a superlattice that is at least 11 Å across.", "Its magnetic state has less symmetry than its space group, as has any distortion that comes with it, which can split modes, and where it makes two kinds of one named point, the softer is listed.", "The sums over the modes are given whether or not the crystal survives to each temperature, and leave out anharmonicity, thermal expansion and the spins' part.", "An instability between the calculated wavevectors could be missed, as could a weak one to a uniform strain.", "The Debye temperature is that of a Debye spectrum with the same mean frequency, and can lie far from the usual one, which rests on the sound waves.", "The dispersion's lines are in the reciprocal axes of the conventional cell, and run from Γ up to the wave that doubles the primitive cell. A point with * is interpolated, which is least sure for the lowest branches, and can make a real mode imaginary. The moments make some equivalent directions unlike. Each line is only one of those, and its indices don't say which. Without the LO–TO splitting, its longitudinal modes may be too low at ζ = 0, and any interpolated point is less sure.", "Wavevectors q are in the reciprocal axes of the conventional cell.", "The values leave out spin–orbit coupling.", "The remaining notes are on the crystal's structure and ground state.", "r²SCAN can choose the wrong magnetic order, or give one to a crystal that really has none."], "caution": "Some of these results are doubtful; see the notes after them.", "structure": {"cell": {"a": 5.764, "c": 11.408}, "sites": [["Cu", "4d", 0, 0.5, 0.25], ["Mn", "2a", 0, 0, 0], ["Sn", "2b", 0, 0, 0.5], ["Se", "8i", 0.2468, 0.2468, 0.1362]], "relaxed_in": "r²SCAN", "starting_structure": "a calculated one from the Materials Project"}, "values": {"has_imaginary_modes": false, "highest_frequency_cm-1": 240, "optical_frequencies_at_gamma_cm-1": [55, 55, 62, 80, 81, 81, 139, 151, 151, 165, 168, 178, 179, 180, 193, 207, 207, 216, 216, 222, 225], "frequencies_at_zone_boundary_cm-1": {"q = (1/2, 1/2, 0)": [41, 44, 47, 47, 49, 57, 69, 77, 125, 126, 133, 141, 171, 179, 181, 184, 185, 186, 205, 207, 216, 217, 220, 233], "q = (0, 0, 1)": [43, 43, 51, 55, 55, 65, 68, 69, 101, 103, 154, 154, 170, 180, 180, 180, 183, 184, 206, 207, 214, 218, 218, 240], "q = (1/2, 0, 1/2)": [44, 53, 57, 62, 64, 69, 77, 83, 103, 117, 135, 140, 165, 172, 180, 182, 188, 189, 209, 210, 215, 219, 226, 229]}, "dispersion_cm-1": {"(ζ, 0, 0)": {"ζ = 0": [0, 0, 0, 55, 55, 62, 80, 81, 81, 139, 151, 151, 165, 168, 178, 179, 180, 193, 207, 207, 216, 216, 222, 225], "ζ = 1/4*": [29, 37, 52, 58, 61, 64, 72, 77, 85, 140, 141, 142, 167, 174, 177, 180, 182, 193, 208, 210, 214, 221, 221, 225], "ζ = 1/2*": [48, 53, 56, 58, 69, 72, 73, 82, 101, 122, 128, 143, 165, 172, 179, 183, 186, 190, 209, 212, 216, 220, 225, 229], "ζ = 3/4*": [48, 53, 53, 58, 62, 66, 72, 73, 105, 109, 139, 151, 168, 174, 180, 184, 184, 185, 209, 211, 214, 219, 225, 234], "ζ = 1": [43, 43, 51, 55, 55, 65, 68, 69, 101, 103, 154, 154, 170, 180, 180, 180, 183, 184, 206, 207, 214, 218, 218, 240]}, "(ζ, ζ, 0)": {"ζ = 0": [0, 0, 0, 55, 55, 62, 80, 81, 81, 139, 151, 151, 165, 168, 178, 179, 180, 193, 207, 207, 216, 216, 222, 225], "ζ = 1/8*": [20, 23, 41, 56, 60, 61, 74, 79, 84, 139, 145, 146, 168, 171, 178, 179, 181, 193, 207, 209, 216, 216, 222, 225], "ζ = 1/4*": [34, 45, 56, 59, 59, 69, 70, 75, 86, 137, 138, 142, 169, 175, 178, 181, 184, 191, 207, 212, 215, 217, 221, 228], "ζ = 3/8*": [41, 51, 51, 55, 56, 58, 62, 78, 108, 134, 134, 142, 170, 178, 181, 182, 186, 187, 207, 209, 217, 217, 219, 232], "ζ = 1/2": [41, 44, 47, 47, 49, 57, 69, 77, 125, 126, 133, 141, 171, 179, 181, 184, 185, 186, 205, 207, 216, 217, 220, 233]}, "(0, 0, ζ)": {"ζ = 0": [0, 0, 0, 55, 55, 62, 80, 81, 81, 139, 151, 151, 165, 168, 178, 179, 180, 193, 207, 207, 216, 216, 222, 225], "ζ = 1/4*": [15, 15, 29, 55, 55, 61, 78, 79, 79, 137, 151, 151, 168, 169, 178, 179, 179, 192, 207, 207, 216, 216, 223, 226], "ζ = 1/2*": [29, 29, 56, 56, 56, 57, 73, 75, 75, 131, 153, 153, 171, 173, 176, 179, 179, 190, 207, 207, 217, 217, 220, 233], "ζ = 3/4*": [39, 39, 53, 56, 56, 67, 71, 71, 81, 119, 154, 154, 170, 177, 180, 180, 181, 187, 207, 207, 216, 218, 218, 238], "ζ = 1": [43, 43, 51, 55, 55, 65, 68, 69, 101, 103, 154, 154, 170, 180, 180, 180, 183, 184, 206, 207, 214, 218, 218, 240]}}, "density_of_states": {"bin_width_cm-1": 20, "percent_of_modes": [0, 2, 16, 15, 2, 3, 7, 5, 12, 13, 17, 8]}, "mean_frequency_cm-1": 140, "mean_frequency_by_element_cm-1": {"Cu": 114, "Mn": 157, "Sn": 135, "Se": 150}, "debye_temperature_of_the_mean_frequency_K": 269, "widest_gap_cm-1": 12, "branch_groups": [{"branches": 12, "range_cm-1": [0, 154], "kinetic_energy_percent": {"Se": 38, "Cu": 36, "Sn": 14, "Mn": 11}}, {"branches": 6, "range_cm-1": [165, 193], "kinetic_energy_percent": {"Se": 72, "Cu": 27}}, {"branches": 6, "range_cm-1": [205, 240], "kinetic_energy_percent": {"Se": 52, "Mn": 27, "Sn": 21}}], "zero_point_energy_meV_per_atom": 26.0, "vibrational_free_energy_meV_per_atom": {"50 K": 25, "100 K": 19, "200 K": -4, "298 K": -40, "600 K": -191, "1000 K": -451}, "vibrational_entropy_J_per_K_mol_atoms": {"50 K": 6.0, "100 K": 15.4, "200 K": 29.6, "298 K": 38.9, "600 K": 55.9, "1000 K": 68.6}, "isochoric_heat_capacity_J_per_K_mol_atoms": {"50 K": 9.5, "100 K": 17.6, "200 K": 22.6, "298 K": 23.8, "600 K": 24.7, "1000 K": 24.8}, "isochoric_specific_heat_at_298_K_J_per_g_K": 0.309, "mean_on_site_force_constant_N_per_m": {"Cu": 59, "Mn": 94, "Sn": 168, "Se": 123}, "rms_displacement_along_one_axis_at_298_K_Å": {"Cu": 0.141, "Mn": 0.122, "Sn": 0.103, "Se": 0.109}, "rms_displacement_along_one_axis_at_0_K_Å": {"Cu": 0.055, "Mn": 0.052, "Sn": 0.039, "Se": 0.044}, "rms_displacement_by_axis_at_298_K_Å": {"Cu": {"c": 0.147, "perpendicular to c": 0.138}, "Mn": {"c": 0.126, "perpendicular to c": 0.119}, "Sn": {"c": 0.101, "perpendicular to c": 0.105}, "Se": {"c": 0.107, "perpendicular to c": 0.11}}}, "ground_state": {"method": "r²SCAN", "program": "dft", "energy_above_hull_meV_per_atom": 12, "magnetic_order": "antiferromagnetic"}, "notes_on_the_results": {"notes": ["With so small a gap the electrons are smeared by 0.15 eV, as a metal's are, which can put some of them across it.", "The band gap in r²SCAN is too small for Born charges, so the LO–TO splitting is left out near Γ, and the top of each band of modes may be too low. So may the highest frequency, and any gap between the bands may be too wide or not be real.", "The zone's boundary is listed only where a wave doubles the cell. The softest mode there has 53% of its kinetic energy on Cu and 47% on Se, and moves the atoms mostly perpendicular to c. Cu moves furthest.", "The forces are those of its calculated antiferromagnetic order at 0 K.", "The remaining notes are on the crystal's structure and ground state.", "The ground state's band edges weren't searched for again with spin–orbit coupling, so its gap with that may be too wide.", "Calculated moments can open a gap as narrow as this crystal's in one that is really a metal, as r²SCAN's do in TaSe₂, though a real gap may also be wider."]}, "run_times": {"this_property": ["r²SCAN single point, 114 runs (spin-polarised): from 73 s (16 atoms, 288 k-points) to 12 min (32 atoms, 144 k-points) on 16 vCPUs (AMD EPYC), summing to 5.9 h.", "phonopy, phonon spectrum and thermal properties from given force constants (8 atoms): 2 s on 4 vCPUs (Intel Xeon).", "phonopy, phonon density of states from given force constants (8 atoms): 1 s on 4 vCPUs (Intel Xeon).", "phonopy, phonon dispersion from given force constants (8 atoms): 1 s on 4 vCPUs (Intel Xeon).", "Together these used 94 vCPU-hours."]}}